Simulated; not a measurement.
{"formula": "Zn3Al5", "space_group": "P4/mmm", "property": "surface energy and work function", "of": {"face": "(0 0 1)", "termination": "half a plane of Zn, with Zn at 1.84 Å and Al at 3.76 Å beneath it as cut"}, "method": {"name": "r²SCAN on a slab", "program": "dft", "known_error": "In our r²SCAN tests, work functions were 0.2 eV too low on average and up to 0.7 (37 faces of 16 crystals), and five elements' mean surface energies within 21% of measurement; compounds' are untested."}, "notes": ["The surface stress is rough: in our test on one face of a metal, it went from 0.8 to 1.9 N/m with the mesh and the thickness.", "The cut leaves half of one plane on each side, and a face that ends in a whole plane can have very different values.", "The cut breaks 63.2 Zn–Zn (2.71 to 2.81 Å) bonds per nm², for the two new faces together.", "The slab is bare and stoichiometric. A learned potential (PET-OMat) chose its cut and starting positions, from which r²SCAN relaxed it. A reconstruction may have been missed, and no other thickness was tried."], "structure": {"cell": {"a": 2.812, "c": 15.545}, "sites": [["Zn", "1a", 0, 0, 0], ["Zn", "2h", 0.5, 0.5, 0.1183], ["Al", "1b", 0, 0, 0.5], ["Al", "2g", 0, 0, 0.242], ["Al", "2h", 0.5, 0.5, 0.3721]], "relaxed_in": "r²SCAN", "starting_structure": "a calculated one from the Alexandria database", "slab": {"atoms": 16, "thickness_A": 15.5, "surface_cell": {"a": 2.81, "b": 5.62, "gamma": 90.0}}}, "values": {"surface_energy_J_per_m2": 1.03, "work_function_eV": 3.99, "tensile_surface_stress_averaged_over_directions_N_per_m": -0.2, "outer_atoms_move_out_from_slab_middle_A": {"Zn": -0.42}}, "ground_state": {"method": "r²SCAN", "program": "dft", "energy_above_hull_meV_per_atom": 17, "magnetic_order": "none"}, "notes_on_the_results": {"notes": ["Another cut of this face gives 1.07 J/m², as the mean of its two sides.", "Another cut of this face gives 1.06 J/m², as the mean of its two sides."]}, "run_times": {"this_property": ["The learned potential PET-OMat, first guess at the structure, which DFT may not use (8 atoms): 12 s on 4 vCPUs (AMD EPYC).", "The learned potential PET-OMat, screening and relaxations of candidate slabs, 3 runs (at most 112 atoms): from 30 s (1 face) to 2.9 min (15 faces) on 16 vCPUs (AMD EPYC), summing to 4.3 min.", "r²SCAN relaxation in a fixed cell, 4 runs (cell with vacuum): from 24 s (16 atoms, 91 k-points, 4 steps) to 59 s (40 atoms, 26 k-points, 4 steps) on 16 vCPUs (Intel Xeon), summing to 3.0 min.", "r²SCAN relaxation in a fixed cell, 2 runs (8 atoms, 169 k-points, cell with vacuum): 17 s (4 steps) and 19 s (5 steps) on 4 vCPUs (Intel Xeon).", "r²SCAN single point, 6 runs: from 30 s (16 atoms, 1,000 k-points) to 1.7 min (40 atoms, 60 k-points, cell with vacuum) on 16 vCPUs (Intel Xeon), summing to 5.9 min.", "r²SCAN single point, 4 runs (8 atoms): from 19 s (400 k-points, cell with vacuum) to 40 s (1,920 k-points) on 4 vCPUs (Intel Xeon), summing to 1.7 min.", "Together these used 3.7 vCPU-hours.", "These runs were for 6 cuts of its faces together."]}}